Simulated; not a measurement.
{"formula": "BaY2TiN4", "space_group": "Cmcm", "property": "refractive index and optical absorption", "method": {"name": "r²SCAN by independent particles, moved to HSE06's gap, without excitons, local fields, phonons or spin–orbit coupling", "program": "dft", "known_error": "In our tests on 54 crystals with direct gaps over 1.2 eV, it missed the refractive index measured below the gap by 3% on average, while Abbe numbers were about a quarter too high, and absorption near the edge was often only half the measured."}, "notes": ["The onsets share the error of HSE06's gap. In our tests on 150 semiconductors to which it gave 1 to 4 eV, HSE06 missed the measured gap by 0.3 eV on average, and was up to about 1 eV too narrow in ionic ones.", "Coordinates of k are in the reciprocal axes of the conventional cell.", "The remaining notes are on the crystal's structure and ground state.", "The gap in r²SCAN is typically 20 to 30% too narrow, by our tests."], "structure": {"cell": {"a": 3.503, "b": 12.25, "c": 11.894}, "sites": [["Ba", "4c", 0, 0.0981, 0.25], ["Y", "8f", 0, 0.3701, 0.0388], ["Ti", "4c", 0, 0.8291, 0.25], ["N", "4a", 0, 0, 0], ["N", "4c", 0, 0.4063, 0.25], ["N", "8f", 0, 0.2551, 0.6187]], "relaxed_in": "r²SCAN", "starting_structure": "a calculated one from the Alexandria database"}, "values": {"refractive_index_at_long_wavelengths": 2.58, "electronic_permittivity": 6.64, "refractive_index_at_589_nm": 2.8, "refractive_index_at_589_nm_by_polarisation": {"along a": 2.77, "along b": 2.76, "along c": 2.86}, "birefringence_at_long_wavelengths": 0.083, "birefringence_at_589_nm": 0.093, "abbe_number": null, "onset_of_direct_absorption_at_1_per_μm_eV": 2.58, "onset_above_band_gap_eV": 0.4, "onset_of_direct_absorption_at_10_per_μm_eV": 2.95, "direct_absorption_at_589_nm_per_μm": 0, "efficiency_of_an_ideal_solar_cell_0.5_μm_thick_by_direct_absorption_percent": 9.6}, "ground_state": {"method": "r²SCAN", "program": "dft", "energy_above_hull_meV_per_atom": 58, "magnetic_order": "none"}, "notes_on_the_results": {"notes": ["Every transition is moved up by 0.66 eV, which makes the least direct gap 2.46 eV, as in HSE06. The band gap in HSE06 is 2.18 eV, and without phonons nothing is absorbed between the two.", "The transition across r²SCAN's least direct gap, at the zone-boundary point k = (0, 1, 0), is weak: its Kane energy 2|p|²/m is 0.73 eV, as a mean over polarisations (2.2 along a, 0.00 along b and 0.00 along c). The first transition at that point whose mean Kane energy is 1 eV or more lies 1.38 eV higher.", "Some polarisation reaches 1 per μm at 2.47 eV, and at 2.71 eV all of them do, a spread of 0.24 eV. By axis, it is first reached at 2.47 eV along a, 2.71 eV along b and 2.63 eV along c.", "Up to 9 eV, the mean ε₂, smoothed, has peaks of 6.4 at 4.3 eV and 7.1 at 6.6 eV.", "The mean index rises by 0.2704 from 656 to 486 nm, for an Abbe number of 6.7, which doesn't count, since the crystal absorbs at or near those wavelengths.", "Sunlight (AM1.5G) offers 10.9 mA/cm² above the band gap of 2.18 eV, of which a film 500 nm thick on a mirror, with no reflection at its front, absorbs 5.6 by direct transitions. With only the radiative loss of a perfect absorber with that gap, a film's efficiency would be 9.6%."]}, "run_times": {"this_property": ["HSE06 single point with band energies (16 atoms, 40 k-points, bands at 3 k-points): 26 s on 16 vCPUs (AMD EPYC).", "r²SCAN single point with independent-particle optics, 2 runs (16 atoms, 80 k-points): 29 s (1 k-point for the optics, 65 empty bands) and 11 min (93 empty bands) on 4 vCPUs (AMD EPYC).", "Together these used 55 vCPU-minutes."]}}